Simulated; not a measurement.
{"formula": "CaTa4O11", "space_group": "P6_322", "property": "the gap and the moments in a hybrid functional", "method": {"name": "a hybrid functional, starting from the crystal as relaxed in r²SCAN", "program": "dft", "settings": {"hybrid": "B3LYP"}, "run_in": "B3LYP", "as_run": ["The DFT code calculated the crystal as relaxed in r²SCAN, with no atom moved, in B3LYP, which has 20% exact exchange at every range, with parameters fitted to molecules."], "in_general": "Bands and any moments are made self-consistent in the hybrid from the ground state's magnetic order, with atoms held and without spin–orbit coupling. The less a crystal screens, the more exact exchange it needs. In our tests against 125 nonmagnetic solids' measured gaps, HSE06 was mostly nearer where PBE0 gave under 5 eV, which averaged 0.5 too wide. PBE0 was nearer above. Beyond 6.5 eV both fell short. The DFT code gives the levels and the moments, and our own scripts find the band edges among them."}, "notes": ["The DFT code calculated the crystal as relaxed in r²SCAN, with no atom moved, in B3LYP, which has 20% exact exchange at every range, with parameters fitted to molecules."], "structure": {"cell": {"a": 6.222, "c": 12.287}, "sites": [["Ca", "2c", "1/3", "2/3", 0.25], ["Ta", "2d", "1/3", "2/3", 0.75], ["Ta", "6g", 0.6414, 0, 0], ["O", "4f", "1/3", "2/3", 0.034], ["O", "6g", 0.2457, 0, 0], ["O", "12i", 0.0545, 0.4343, 0.6557]], "relaxed_in": "r²SCAN", "starting_structure": "a measured one from the Crystallography Open Database"}, "values": {"band_gap_by_B3LYP_in_eV": 5.45}, "notes_on_the_results": {"notes": ["Band gap (B3LYP): 5.45 eV, indirect, from A to a point near k = (0.32, 0.32, 0.2). The least direct gap is 5.52 eV, at a point near k = (0, 0, 0.25). r²SCAN's own gap is 4.09 eV, and its least direct gap is 4.15 eV. Here k is in the reciprocal axes of the conventional cell."]}, "run_times": {"this_calculation": ["B3LYP single point with band energies (32 atoms, 18 k-points, bands at 4 k-points): 61 s on 16 vCPUs (AMD EPYC)."]}}